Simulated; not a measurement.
{"formula": "Na2CuSbS3", "space_group": "P2_1/c", "property": "refractive index and optical absorption", "method": {"name": "r²SCAN by independent particles, moved to HSE06's gap, without excitons, local fields, phonons or spin–orbit coupling", "program": "dft", "known_error": "In our tests on 54 crystals with direct gaps over 1.2 eV, it missed the refractive index measured below the gap by 3% on average, while Abbe numbers were about a quarter too high, and absorption near the edge was often only half the measured."}, "notes": ["Local fields, which are strong in a molecule or a molecular ion, would lower the index most along its bonds, and can halve the birefringence. If p, d or f levels of Sb form a band edge, spin–orbit coupling mixes them, which can shrink the spread between polarisations.", "The onsets share the error of HSE06's gap. In our tests on 80 compounds of Cu or Ag, HSE06 missed the measured gap by 0.35 eV on average, and was usually too narrow.", "Coordinates of k are in the reciprocal axes of the conventional cell.", "The remaining notes are on the crystal's structure and ground state.", "r²SCAN puts Cu's and Ag's filled d levels too high, so such a compound's gap is typically 0.6 to 1.1 eV too narrow, and can close."], "structure": {"cell": {"a": 5.852, "b": 16.945, "c": 7.035, "beta": 117.46}, "sites": [["Na", "4e", 0.0718, 0.1145, 0.1179], ["Na", "4e", 0.3446, 0.0392, 0.6926], ["Cu", "4e", 0.3934, 0.2154, 0.9064], ["Sb", "4e", 0.2442, 0.6731, 0.0184], ["S", "4e", 0.1591, 0.5557, 0.8048], ["S", "4e", 0.2078, 0.1979, 0.5476], ["S", "4e", 0.4169, 0.6125, 0.3719]], "relaxed_in": "r²SCAN", "starting_structure": "a calculated one from the Materials Project"}, "values": {"refractive_index_at_long_wavelengths": 2.5, "electronic_permittivity": 6.23, "refractive_index_at_589_nm": 3.05, "refractive_index_at_589_nm_by_polarisation": {"along b": 2.56, "nearly perpendicular to the ab plane": 2.64, "at 4° from a": 3.79}, "birefringence_at_long_wavelengths": 0.347, "birefringence_at_589_nm": 1.227, "abbe_number": null, "onset_of_direct_absorption_at_1_per_μm_eV": 2.13, "onset_above_band_gap_eV": 0.0, "onset_of_direct_absorption_at_10_per_μm_eV": 2.34, "direct_absorption_at_589_nm_per_μm": 0, "efficiency_of_an_ideal_solar_cell_0.5_μm_thick_by_direct_absorption_percent": 19.9}, "ground_state": {"method": "r²SCAN", "program": "dft", "energy_above_hull_meV_per_atom": 0, "magnetic_order": "none"}, "notes_on_the_results": {"notes": ["Every transition is moved up by 0.60 eV, which makes the least direct gap 2.13 eV, as in HSE06. That is also its band gap.", "The transition across r²SCAN's least direct gap, at the zone-boundary point k = (0.5, 0, 0), is allowed: its Kane energy 2|p|²/m is 2.60 eV, as a mean over polarisations.", "Some polarisation reaches 1 per μm at 2.13 eV, and at 2.47 eV all of them do, a spread of 0.34 eV. The first polarisation lies at 3° from a and the last perpendicular to the ab plane, 87° apart.", "Up to 9 eV, the mean ε₂, smoothed by 0.1 eV, has peaks of 4.6 at 2.6 eV, 5.3 at 4.1 eV and 7.5 at 7.0 eV.", "The mean index rises by 0.2303 from 656 to 486 nm, for an Abbe number of 9.0, which doesn't count, since the crystal absorbs at or near those wavelengths.", "Sunlight (AM1.5G) offers 11.9 mA/cm² above the band gap of 2.13 eV, of which a film 500 nm thick on a mirror, with no reflection at its front, absorbs 11.8. With only the radiative loss of a perfect absorber with that gap, a film's efficiency would be 19.9%."]}, "run_times": {"this_property": ["HSE06 single point with band energies (28 atoms, 16 k-points, bands at 5 k-points): 36 s on 32 vCPUs (AMD EPYC).", "r²SCAN single point with independent-particle optics (28 atoms, 24 k-points, 12-point k-mesh for the optics, 256 bands, k·p interpolation between the k-points): 3.0 min on 4 vCPUs (AMD EPYC).", "r²SCAN single point with independent-particle optics (28 atoms, 24 k-points, 1 k-point for the optics, 47 empty bands): 81 s on 4 vCPUs (AMD EPYC).", "Together these used 37 vCPU-minutes."]}}